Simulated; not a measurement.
{"formula": "Hf2N", "space_group": "P4_2/mnm", "property": "Bader charges", "method": {"name": "r²SCAN, with Bader's analysis of the density", "program": "our DFT code", "known_error": "In our tests on over 100 crystals, our DFT code's and VASP's mean charges of an element differed by 0.01 e in the median, and by about 0.3 e at most, in perchlorates, where our DFT code's match a calculation with all the electrons."}, "notes": ["A Bader charge is not an oxidation state: in a salt it's usually smaller, and in an alloy it also counts how the atoms share the space.", "Our own script averages the atoms' charges, and gives any maximum of the density on a bond between two like atoms of a non-metal or metalloid to those atoms.", "Electrons between the atoms, as in an electride, count as an atom's unless the density has a maximum there.", "The values leave out spin–orbit coupling."], "caution": "The crystal's structure or ground state is in some doubt; see the notes after the results.", "values": {"mean_charges_e": {"Hf": 1.01, "N": -2.02}, "mean_basin_volumes_Å3": {"Hf": 17.2, "N": 11.7}}, "structure": {"cell": {"a": 5.325, "c": 3.25}, "sites": [["Hf", "4f", 0.2953, 0.2953, 0], ["N", "2a", 0, 0, 0]], "relaxed_in": "r²SCAN", "starting_structure": "a calculated one from the Materials Project"}, "ground_state": {"method": "r²SCAN", "program": "our DFT code", "energy_above_hull_meV_per_atom": 13, "magnetic_order": "none"}, "notes_on_the_results": {"notes": ["The remaining notes are on the crystal's structure and ground state.", "Another structure of this formula, one from OQMD in space group Pnnm, lies 7 meV per atom below the crystal."]}, "run_times": {"this_property": ["Our DFT code, r²SCAN single point with Bader charges (6 atoms, 980 k-points): 17 s on 4 vCPUs (AMD EPYC)."]}}